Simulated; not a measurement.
{"formula": "ZrTi4S8", "space_group": "R-3m", "property": "magnetic moments under pressure", "method": {"name": "r²SCAN, from cells of slightly less and more volume with the shape and atoms relaxed, at 0 K", "program": "dft", "known_error": "In our tests of r²SCAN on three strongly magnetic metals, the net moment's fall with pressure was within 12% of the measured one in two of them, but three times too small in YFe₂, and in 29 crystals whose d ln m/d ln V was 1 or more, another meta-GGA found no magnetic order in half, and typically differed by a factor of two in the rest."}, "caution": "The crystal's structure or ground state is in some doubt; see the notes after the results.", "structure": {"cell": {"a": 6.912, "c": 17.806}, "sites": [["Zr", "3a", 0, 0, 0], ["Ti", "3b", 0, 0, 0.5], ["Ti", "9d", 0.5, 0, 0.5], ["S", "6c", 0, 0, 0.2436], ["S", "18h", 0.1634, 0.8366, 0.5813]], "relaxed_in": "r²SCAN", "starting_structure": "a calculated one from the Alexandria database"}, "values": {"log_moment_slope_with_log_volume": 6.94, "hydrostatic_bulk_modulus_GPa": 75.9}, "ground_state": {"method": "r²SCAN", "program": "dft", "energy_above_hull_meV_per_atom": 21, "magnetic_order": "ferromagnetic", "kind_of_order_is_decided_in_this_method": false}, "notes_on_the_results": {"notes": ["With 2% less and more volume (steps of 0.02 in ln V), and the shape and atoms relaxed, in the same magnetic order, the pressure changes by +1.60 and −1.44 GPa, which is a bulk modulus of 75.9 GPa. Each 1% of volume changes a by 0.29% and c by 0.42%.", "The integral of the spin density's size, which is 0.09 μB per atom, changes by −11.84% when squeezed and by +15.92% when stretched, so d ln m/d ln V is 6.94. The net moment changes by −0.050 and +0.035 μB per formula unit.", "The remaining notes are on the crystal's structure and ground state.", "The magnetic order is undecided, since the lowest states are too close to rank with confidence. DFT often gives a metal weak moments that the real one lacks, so this one's may not be real."]}, "run_times": {"this_property": ["r²SCAN relaxation in a fixed cell, 7 runs (13 atoms, 7×7×7 k-mesh, spin-polarised): from 14 s (1 step) to 29 s (3 steps) on 16 vCPUs (AMD EPYC), summing to 2.9 min."]}}